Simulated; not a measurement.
{"formula": "BaMg2Ge2", "space_group": "I4/mmm", "property": "dilute substitutional solute", "of": {"solute": "P"}, "method": {"name": "r²SCAN supercell, relaxed in a fixed cell and corrected for its strain", "program": "dft", "known_error": "In pure non-magnetic metals, plain r²SCAN missed 22 measured heats of solution by 0.13 eV on average and up to 0.5, 32 changes of volume by 0.6 Å³ and up to 3.8, with transition metals' the worst, and 18 bindings with a vacancy by 0.07 eV and up to 0.2, and all three heats at saturation were 0.3 to 0.7 eV too high; no compound was checked."}, "notes": ["One atom of P took the place of one of Ge or Mg or Ba in a supercell of 50 atoms that repeats every 10.4 Å, and the atoms were relaxed in the fixed cell. Each of three unlike sites was calculated."], "caution": "Some of these results are doubtful; see the notes after them.", "values": {"replaces": "Ge", "heat_of_solution_from_its_element_eV": -1.39, "chemical_potential_of_the_replaced_atom_for_that_heat_from_its_element_eV": -0.59, "heat_of_solution_at_saturation_eV": 0.64, "change_of_volume_Å3_per_solute_atom": 1.0}, "structure": {"cell": {"a": 4.666, "c": 11.353}, "sites": [["Ba", "2a", 0, 0, 0], ["Mg", "4d", 0, 0.5, 0.25], ["Ge", "4e", 0, 0, 0.3839]], "relaxed_in": "r²SCAN", "starting_structure": "a measured one from the Crystallography Open Database"}, "ground_state": {"method": "r²SCAN", "program": "dft", "energy_above_hull_meV_per_atom": 0, "magnetic_order": "none"}, "notes_on_the_results": {"notes": ["Its heat of solution on Ge is −1.39 eV, counted from black P (space group Cmce; measured enthalpies usually start from red P or else from white P, which lies higher), so dissolving it gives off heat. That is for the growth of the host that favours the solute most, with a chemical potential, counted from the element at 0 K, of −0.59 eV for Ge, in equilibrium with solid BaMgGe from the Materials Project and solid Ba₅Mg₁₉Ge₁₂ (structure by analogy). The heat would be 0.71 eV on Mg and 2.10 eV on Ba, in the growth that favours each. So those differences needn't be site preferences. The P prefers the site of Ge to that of Mg by 2.28 eV where the host is grown poorest in Ge, the site of Ge to that of Mg by 1.91 eV where it is poorest in Mg, and the site of Ge to that of Mg by 1.72 eV where it is poorest in Ba. At saturation the heat on Ge is 0.64 eV, with chemical potentials, counted from the elements at 0 K, of −1.65 eV for P and −0.22 eV for Ge, in equilibrium with solid BaMg₂P₂ from the Materials Project. The higher the heat at saturation, the less dissolves.", "With the P on Ge, relaxing moves the nearest atoms: 1 Ge by 0.28 Å outwards; 4 Mg by 0.06 Å outwards on average. The P ends 0.52 Å off the site, and as nearest neighbours has 4 Mg at 2.58 Å. By the cell's stress and the host's bulk modulus, each atom of P would swell the crystal by 1.0 Å³, or 4% of a mean atom's volume. This state has no moments, and no run started with one on the solute.", "On Mg the P would change the volume by +5.4 Å³, ends 0.95 Å off the site, and has 1 Ge at 2.33 Å and 2 Mg at 2.68 Å. On Ba it would change the volume by −4.8 Å³, ends 1.45 Å off the site, and has 2 Ge at 2.51 Å and 3 Mg at 2.52 to 3.00 Å.", "No site between the atoms was calculated. Each cell was relaxed again after the P had been pushed 0.3 Å off its place, so that no symmetry could hold it. That lowered the cell's energy by 1.88 eV for the lone P on Ba, and the results above are for that form. A lower form may still have been missed. Zero-point motion and the entropy of vibrations are left out."]}, "run_times": {"this_property": ["Choice of a supercell: 3 s on 16 vCPUs (AMD EPYC).", "r²SCAN single point, 7 runs: from 25 s (5 atoms, 1,500 k-points) to 4.3 min (50 atoms, 150 k-points) on 16 vCPUs (AMD EPYC), summing to 14 min.", "r²SCAN relaxation in a fixed cell, 10 runs (50 atoms, 18 k-points): from 32 s (4 steps) to 2.0 min (13 steps) on 16 vCPUs (AMD EPYC), summing to 11 min.", "Together these used 6.7 vCPU-hours.", "Its runs, timed or not, include those on the perfect crystal, but not any shared ones behind its elements' energies and its competing phases."]}}